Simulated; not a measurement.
{"formula": "CdS", "space_group": "P6_3mc", "property": "point defect", "of": {"defect": "O on S's site", "site": ["S", "2b", "1/3", "2/3", 0.4382]}, "method": {"name": "r²SCAN+rVV10 supercell at one k-point, searched from several starting structures in PBEsol, corrected for its size, and set against HSE06's band edges", "program": "VASP 6.6.1, with our DFT code for the band edges and the permittivity, and pydefect 0.10.1 for the correction", "known_error": "This sort of defect wasn't checked systematically, but donors' levels deeper than 0.1 eV were 0.4 eV from measured ones on average, and anion vacancies' 0.6 eV; formation energies were 0.5 eV off for Schottky and Frenkel pairs, nearly all in halides, and a like calculation of neutral oxygen vacancies was 0.8 eV off."}, "notes": ["Charges from +2 to −2 were calculated, in a supercell of 56 atoms whose images lie 11.0 Å apart. There, at one mean-value k-point, away from Γ, VASP relaxed 18 defect structures with PBEsol, and then, with r²SCAN+rVV10, the best at each charge that the defect held. A relaxation stops, often at its first step in the second functional, once it is predicted to gain under 4 meV more in the first or 8 meV in the second, and that gain is counted. One that runs out of steps may have up to 50 meV left. The size correction (after Kumagai and Oba) uses a static permittivity of 8.7 to 9.0 by axis. Of two sites it is on the one that is lowest at a charge of 0, by 0.03 eV in PBEsol. Its other charges were started only there, and on another site its levels may differ.", "O₂ is taken as no richer than at 1000 K and 1 bar, and all else is at 0 K.", "The remaining notes are on the crystal's structure and ground state.", "A crystal with this formula and space group has been made, but this one began from another, predicted structure, and needn't have the same arrangement of atoms.", "The gap in r²SCAN+rVV10 is typically 20 to 30% too narrow, by our tests."], "caution": "Some of these results are doubtful; see the notes after them.", "structure": {"cell": {"a": 4.141, "c": 13.489}, "sites": [["Cd", "2a", 0, 0, 0], ["Cd", "2b", "1/3", "2/3", 0.2502], ["S", "2a", 0, 0, 0.188], ["S", "2b", "1/3", "2/3", 0.4382]], "relaxed_in": "r²SCAN+rVV10", "starting_structure": "a calculated one from the Alexandria database"}, "values": {"host_band_gap_eV": 2.18, "stable_charges": [0], "transition_levels": [], "formation_energy_with_fermi_level_at_valence_band_top_eV": {"+2": 1.25, "0": 0.51, "-1": 3.41}, "formation_energy_with_fermi_level_in_mid_gap_eV": 0.51, "growth_for_these_energies": {"favours_the_defect": "most", "chemical_potentials_from_elements_at_0_K_eV": {"O": -2.63, "S": -1.57}, "in_equilibrium_with": ["solid CdO from the Materials Project"]}}, "ground_state": {"method": "r²SCAN+rVV10", "program": "our DFT code", "energy_above_hull_meV_per_atom": 0, "magnetic_order": "none"}, "notes_on_the_results": {"notes": ["Aligned by the mean electrostatic potential, HSE06's valence-band top lies 0.37 eV below r²SCAN+rVV10's, and its conduction-band bottom 0.26 eV above r²SCAN+rVV10's, whose gap is 1.56 eV with the supercell's settings. Unless it is said below, a deep level stays put while those edges move, so its depth changes by that edge's shift.", "The defect is neutral at every Fermi level, with no level in the gap. No positive state was found to be stable in the gap (though the crossing (+2/0) lies only 0.37 eV inside the valence band).", "At a charge of 0, it has 4 Cd at 2.26 Å, where S had 4 Cd at 2.53 Å.", "At a charge of +2 it or the atoms near it can rearrange, but the best such structure that was found misses being stable by 0.74 eV where it comes nearest: it has 1 S at 1.66 Å and 2 Cd at 2.35 Å, where S had 4 Cd at 2.53 Å (of which 2 Cd are now 3.07 to 4.55 Å away), and lies 1.4 Å off the site, and one S atom has moved 1.5 Å towards the defect's site.", "With the Fermi level at the valence-band top, the formation energy is 2.85 eV at a charge of +1 and 6.61 eV at −2. By these runs those charges are never stable, and in a larger cell the defect may not keep them.", "At a charge of −1, where it isn't stable, the last carriers may be the band's own, which only so small a cell holds near the defect. An electron that might trap itself beside it wasn't sought. Only the nearest neighbours are listed, so longer bonds may be left out."]}, "run_times": {"this_property": ["Our DFT code, r²SCAN single point, 2 runs (8 atoms): 5 s (72 k-points) and 13 s (243 k-points) on 4 vCPUs (AMD EPYC).", "Our DFT code, r²SCAN single point with band energies, 3 runs (8 atoms): from 8 s (72 k-points, bands at 46 k-points) to 10 s (147 k-points, bands at 4 k-points) on 4 vCPUs (AMD EPYC), summing to 27 s.", "Our DFT code, HSE06 single point (8 atoms, 72 k-points): 27 s on 16 vCPUs (AMD EPYC).", "Our DFT code, r²SCAN DFPT Γ-point phonons, permittivity and Born charges with their ground state (8 atoms, 98 k-points, 300-point k-mesh for the density and further k-points of its own for the field's response): 65 s on 16 vCPUs (AMD EPYC).", "pydefect, finite-size charge corrections, 17 runs: 2 to 3 s each on 4 vCPUs, summing to 43 s.", "Its runs, timed or not, include those on the perfect crystal, and any on an element, but not those behind its hull of competing phases."]}}